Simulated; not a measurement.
{"formula": "SrPd3Ag2", "space_group": "P6/mmm", "property": "optical response and colour of a metal", "method": {"name": "r²SCAN", "program": "dft", "known_error": "In our tests on 21 metals, its reflectance near 633 nm missed the measured one by 4 percentage points in the median, but by 19 to 28 in copper, TiN and AuAl₂, and in an earlier test by 38 in VN."}, "notes": ["The spectrum is that of independent particles, without local fields or spin–orbit coupling. The free electrons' damping isn't calculated, but taken as 0.1 eV. The transitions between bands are smeared by 0.1 eV, and their lifetimes, which would smooth peaks and dips, are left out.", "A reflectance is a flat surface's at normal incidence, and the colour is that of its mirror reflection in daylight. They and ε are means over polarisations. The film is free-standing and has that mean ε, and the sunlight is AM1.5G. The sphere is far smaller than the wavelength, and a value for a range is a mean over photon energy.", "r²SCAN puts the filled d bands of Ag too high, so any transitions from them begin too low, in a true metal by some tenths of an eV.", "The lowest plasmon is taken as the first energy at which ε₁ rises through zero with an ε₂ under 2, or under 5 if that zero is sharp. The strongest peak of energy loss can lie far higher."], "values": {"unscreened_plasma_energy_of_free_electrons_eV": 4.36, "least_unscreened_plasma_energy_over_polarisations_eV": 4.11, "polarisation_of_plasmon_and_onset": "along c", "lowest_plasmon_eV": 5.29, "interband_onset_eV": null, "reflectance_percent": {"450 nm": 54, "550 nm": 55, "633 nm": 58, "650 nm": 59}, "permittivity_at_633_nm": {"ε1": -5.3, "ε2": 17}, "interband_ε2": {"0.5 eV": 14, "0.75 eV": 14, "1 eV": 25, "1.25 eV": 28, "1.5 eV": 27, "2 eV": 17, "3 eV": 8.8, "5 eV": 3.5}, "plasmonic_quality_−ε1/ε2_at_633_nm": 0.31, "colour_CIELAB": {"L*": 79, "a*": 1, "b*": 2, "C*": 2}, "sunlight_absorbed_by_an_opaque_piece_percent": 42, "daylight_through_a_10_nm_film_percent": 28, "width_of_hyperbolic_range_eV": 0.0, "absorption_of_a_small_sphere_in_water_um2_per_um3": {"400 to 700 nm": 21, "700 to 1350 nm": 5.0}, "mean_interband_ε2_from_800_to_2500_nm": 22}, "structure": {"cell": {"a": 5.519, "c": 4.461}, "sites": [["Sr", "1a", 0, 0, 0], ["Pd", "3g", 0.5, 0, 0.5], ["Ag", "2c", "1/3", "2/3", 0]], "relaxed_in": "r²SCAN", "starting_structure": "a calculated one from the Open Quantum Materials Database"}, "ground_state": {"method": "r²SCAN", "program": "dft", "energy_above_hull_meV_per_atom": 16, "magnetic_order": "none"}, "notes_on_the_results": {"notes": ["The free electrons' plasma energy is 4.36 eV (4.1 across c and 4.8 along c). The plasmon is given for light polarised along c, where the crystal conducts best. That polarisation's ε₁ first rises through zero at 0.76 eV, but with an ε₂ of 29 that is too damped to count as a plasmon. The lowest zero that is sharp, or has little loss, is the plasmon at 5.29 eV. By axis, the lowest plasmons are: none under 8 eV (a zero at 0.83 eV is too damped) across c and 5.29 eV (a zero at 0.76 eV is too damped) along c.", "Up to 8 eV, the mean ε₂ of the transitions between bands has local peaks of 31 at 1.2 eV and 4.4 at 5.6 eV. For light polarised along c, the ε₂ of the transitions between bands is already over 1 at 0.3 eV, the lowest energy that is looked at, so no onset is given. A clear window, in which it stays under 1 just above the plasmon, is looked for only where the plasmon lies under 5 eV.", "At 633 nm, depending on the polarisation, it reflects 57% across c and 60% along c, a contrast of 3 points.", "Between 0.5 and 5 eV, a small sphere of it in water absorbs with its most prominent peak at 4.84 eV, where its cross-section for each volume is 103 μm² per μm³ and ε is −2.0 + 3.2i for the polarisation that absorbs most. The sphere's plasmon needs ε₁ near −3.5 and a small ε₂.", "From 0.86 eV to 1.23 eV, ε₁ is negative for one polarisation and positive for another, and that is the widest of several such stretches. But to count as hyperbolic it has to be larger in size than ε₂ in both, and no such range is 0.05 eV wide. Within that stretch it comes nearest at 1.04 eV, where ε is 16 + 29i across c and −7.4 + 32i along c."]}, "run_times": {"this_property": ["r²SCAN single point with independent-particle optics (6 atoms, 640 k-points, 55 empty bands, k·p interpolation between the k-points): 18 min on 4 vCPUs (AMD EPYC)."]}}